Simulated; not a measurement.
{"formula": "FeTaO4", "space_group": "Cmm2", "property": "magnetic ground state among collinear orders", "method": {"name": "r²SCAN+U (U = 2.5 eV on Fe)", "program": "dft", "known_error": "On oxides and halides with a U in our tests, it told rightly whether a magnet has a net moment or is an antiferromagnet in 158 of 184, missed measured ordered moments by 0.3 μB on average, and gave an order to 10 of 11 that really have none. Its competing phases and elements may have used any of our builds. Put on one zero, their energies agreed within 0.13 meV per atom in nine of ten, but about one magnetic run in fifty ended in another state."}, "notes": ["The moments are spins alone, and a site's is that within a sphere whose radius is about 0.4 of its atom's shortest bond.", "A label such as Fe1 counts that element's sites, in the structure's order.", "The values with spin–orbit coupling rest on a further run, with no atom moved and the spins started along c. All the others leave it out.", "In our tests on oxides, the gap in r²SCAN with a U missed measured ones by 0.5 eV on average, and was about as often too wide as too narrow."], "caution": "Some of these results are doubtful; see the notes after them.", "structure": {"cell": {"a": 6.588, "b": 6.646, "c": 9.163}, "sites": [["Fe", "2a", 0, 0, 0], ["Fe", "2a", 0, 0, 0.3242], ["Fe", "2b", 0, 0.5, 0.4948], ["Ta", "2a", 0, 0, 0.6532], ["Ta", "2b", 0, 0.5, 0.1744], ["Ta", "2b", 0, 0.5, 0.8337], ["O", "4d", 0.1985, 0, 0.5007], ["O", "4d", 0.1984, 0, 0.8253], ["O", "4d", 0.2004, 0, 0.1602], ["O", "4e", 0, 0.3007, 0.6689], ["O", "4e", 0, 0.3021, 0.3271], ["O", "4e", 0, 0.3067, 0.9946]], "relaxed_in": "r²SCAN+U (U = 2.5 eV on Fe)", "starting_structure": "a calculated one from the Alexandria database"}, "values": {"magnetic_order": "ferrimagnetic", "kind_of_order_is_decided_in_this_method": false, "net_moment_μB_per_formula_unit": 1.67, "magnetisation_T": 0.29, "site_moments_μB": {"Fe1": 4.0, "Fe2": -4.0, "Fe3": 3.99, "O2": 0.08, "O4": 0.08, "O5": 0.04, "O6": 0.06}, "with_spin_orbit": {"sizes_of_spin_moments_μB": {"Fe": 4.0}, "net_spin_moment_μB_per_formula_unit": 1.67}, "without_it_on_the_same_k_points": {"sizes_of_spin_moments_μB": {"Fe": 4.0}, "net_spin_moment_μB_per_formula_unit": 1.67}, "list_of_orders": [{"order": "the ground state's order (spins opposed in all of the Fe1–Fe2 pairs at 2.97 Å, all of the Fe2–Fe3 pairs at 3.67 Å, all at 3.70 Å, none of the Fe1–Fe3 pairs at 5.66 Å and all of the Fe1–Fe2 pairs at 6.21 Å)", "energy_meV_per_magnetic_atom": -61}, {"order": "spins opposed in all of the Fe1–Fe2 pairs at 2.97 Å, all of the Fe2–Fe3 pairs at 3.67 Å, all at 3.70 Å, half of the Fe1–Fe3 pairs at 5.66 Å and none of the Fe1–Fe2 pairs at 6.21 Å", "energy_meV_per_magnetic_atom": -61}, {"order": "spins opposed in none of the Fe1–Fe2 pairs at 2.97 Å, all of the Fe2–Fe3 pairs at 3.67 Å, all at 3.70 Å, half of the Fe1–Fe3 pairs at 5.66 Å and all of the Fe1–Fe2 pairs at 6.21 Å", "energy_meV_per_magnetic_atom": -57}, {"order": "parallel spins", "energy_meV_per_magnetic_atom": 0}]}, "ground_state": {"method": "r²SCAN+U", "program": "dft", "energy_above_hull_meV_per_atom": 17}, "notes_on_the_results": {"notes": ["By their coarse meshes of k-points, the list's energies can be several meV off.", "The crystal lies 17 meV per atom above another structure of this formula, one from the Materials Project in space group P2/c.", "The magnetic order is undecided, since the lowest states are too close to rank with confidence. One of them has opposed spins and no net moment, and the values are for another. Spins are opposed in all of the Fe1–Fe2 pairs at 2.97 Å and in all of the Fe2–Fe3 pairs at 3.65 Å.", "This is the lowest state found from 21 collinear starts. The list's distances and energies, per Fe, are from rougher runs with fewer k-points, on the structure relaxed from parallel spins. With the two compared states relaxed and with the full k-points, this state lies 64 meV per Fe below parallel spins. The gap depends on the order: in r²SCAN+U and on the same k-points, another state, with opposed spins and no net moment, has a gap that is 0.10 eV wider. The list leaves out further states, from −56 up."]}}